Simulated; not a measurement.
{"formula": "Ra3Am2O7", "space_group": "I4/mmm", "property": "relaxed structure and formation energy", "method": {"name": "r²SCAN", "program": "dft", "known_error": "On compounds of Pa to Cm in our tests, with or without rVV10, it missed over 50 measured formation enthalpies by 0.07 to 0.08 eV per atom and 147 volumes by 2.2% on average."}, "notes": ["DFT took every step of the relaxation. No distortion of lower symmetry was looked for, except any that an order of spins or orbitals brings, so the crystal may be unstable against one.", "The values with spin–orbit coupling rest on a further run, with no atom moved and the spins started along c. All the others leave it out. With Pa to Cm we haven't tested the coupling's effect on the formation energy against measurement, and it can differ much between functionals and between programs.", "The hull is built from a list of measured and predicted phases of these elements, in the same method. Most of those were relaxed by a learned potential and then loosely by DFT, which in a few left the potential's cell as it was.", "In our tests the cohesive energies of Th to Cm missed by up to 1 eV per atom.", "The density takes Am's mass number as 243.", "The states at the Fermi level are averaged over about 0.1 eV.", "A label such as Ra1 counts that element's sites, in the structure's order.", "The formation energy is relative to bcc Ra, distorted double hcp Am (antiferromagnetic in r²SCAN, unlike the real metal) and O₂ molecules.", "Our list of phases has no other structure of this formula, so none was compared.", "Nearly all the compounds of Am and Ra from which the hull is built are copies of like elements' compounds, so a missing competing phase is likelier than usual.", "A partly filled 5f shell has several states in r²SCAN, and a calculation can end in one that is up to 0.1 eV per atom above the lowest, with another gap and another ranking of the magnetic orders. In our tests against measurement, r²SCAN bound trivalent americium too weakly, by about 0.8 eV for each Am atom, and tetravalent by 0.4. So it can make americium divalent where it really isn't.", "The moments on americium are the spins alone, without the orbital moment, which opposes the spin and is usually as large or larger. The real moments on americium, and their order, may be quite different, or they may vanish.", "Radium and americium have no stable isotopes, so this crystal is radioactive.", "r²SCAN can give a metal moments that are too large, or that the real one lacks, and can choose the wrong order."], "values": {"formation_energy_eV_per_atom": -2.947, "energy_above_hull_meV_per_atom": 4, "cohesive_energy_eV_per_atom": 5.35, "band_gap_eV": 0.0, "states_at_fermi_level_per_eV_per_atom": 0.16, "unenhanced_sommerfeld_coefficient_mJ_per_K2_per_mol_of_atoms": 0.38, "density_g_per_cm3": 9.51, "volume_Å3_per_atom": 18.56, "magnetic_order": "antiferromagnetic", "kind_of_order_is_decided_in_this_method": true, "net_moment_μB_per_formula_unit": 0.0, "formation_energy_with_spin_orbit_eV_per_atom": -3.012, "band_gap_with_spin_orbit_eV": 0.0, "states_at_fermi_level_with_spin_orbit_per_eV_per_atom": 0.16, "dimensions_of_bonding": 3, "is_polar": false, "nearest_neighbours_Å": {"Am–O": 2.19, "Ra–O": 2.69}, "neighbours": {"Ra1": "12 O (8 at 3.12 and 4 at 3.14 Å) [RaO₁₂ cuboctahedron]", "Ra2": "9 O (1 at 2.69, 4 at 2.99 and 4 at 3.15 Å)", "Am": "6 O (1 at 2.19, 1 at 2.21 and 4 at 2.22 Å) [AmO₆ octahedron]", "O1": "2 Am at 2.21 Å (180° apart) and 4 Ra at 3.14 Å", "O2": "1 Am at 2.19 Å and 5 Ra (1 at 2.69 and 4 at 3.15 Å)", "O3": "2 Am at 2.22 Å (179° apart) and 4 Ra (2 at 2.99 and 2 at 3.12 Å)"}, "shortest_distances_of_other_pairs_Å": {"Ra–Am": 3.71}, "lowest_mixture_of_other_formulas": [{"formula": "Ra2AmO4", "space_group": "I4/mmm", "share_of_atoms": 0.583, "formation_energy_eV_per_atom": -2.899, "structure_is_by_analogy": true}, {"formula": "RaAmO3", "space_group": "R-3c", "share_of_atoms": 0.417, "formation_energy_eV_per_atom": -3.024, "structure_is_by_analogy": true}], "energy_above_that_mixture_meV_per_atom": 4}, "structure": {"cell": {"a": 4.443, "c": 22.566}, "sites": [["Ra", "2a", 0, 0, 0], ["Ra", "4e", 0, 0, 0.1858], ["Am", "4e", 0, 0, 0.402], ["O", "2b", 0, 0, 0.5], ["O", "4e", 0, 0, 0.305], ["O", "8g", 0, 0.5, 0.0974]], "relaxed_in": "r²SCAN", "before_relaxation": {"source": "a guess, made by putting other elements into another crystal's structure, with its cell estimated from like compounds, by learned potentials and a fit to DFT's volumes", "left_out_as_compressed": true, "compared_with": "the relaxed cell, which is over 3% larger"}}, "notes_on_the_results": {"notes": ["Through its 12 O, Ra1 shares faces with 6 Ra and 8 Am, and corners with 12 Ra. Through its 9 O, Ra2 shares faces with 5 Ra and 4 Am, edges with 4 Ra, and corners with 8 Ra and 1 Am. Through its 6 O, Am shares faces with 8 Ra, and corners with 1 Ra and 5 Am (Am–O–Am 179 to 180°).", "The relaxed crystal is itself among the listed phases, one built by analogy with a form of Ba₃Pu₂O₇.", "Its electrons could fill whole bands, but these overlap the next by at least 1.67 eV. r²SCAN puts the filled 5f levels of americium too high and the empty ones too low, which can close a gap. Such salts are usually insulators, so the real crystal may well have a gap."]}, "run_times": {"relaxation_and_ground_state": ["r²SCAN single point, 7 runs (spin-polarised): from 42 s (12 atoms, 100 k-points, light settings) to 76 s (12 atoms, 200 k-points, light settings) on 4 vCPUs (Intel Xeon), summing to 6.9 min.", "r²SCAN single point, 6 runs (spin-polarised): from 14 s (24 atoms, 64 k-points, light settings) to 62 s (12 atoms, 512 k-points) on 16 vCPUs, summing to 3.6 min.", "r²SCAN relaxation (12 atoms, 243 k-points, spin-polarised, 10 steps): 2.2 min on 16 vCPUs (Intel Xeon).", "r²SCAN single point with band energies (12 atoms, 512 k-points, bands at 127 k-points, spin-polarised): 2.4 min on 16 vCPUs (Intel Xeon).", "r²SCAN single point with density of states (12 atoms, 147 k-points, 1,176-point k-mesh for the density of states, spin-polarised): 59 s on 16 vCPUs (Intel Xeon).", "r²SCAN+SOC single point with density of states (12 atoms, 147 k-points, 1,176-point k-mesh for the density of states): 99 s on 16 vCPUs (AMD EPYC).", "Together these used 3.4 vCPU-hours."]}}